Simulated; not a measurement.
{"title": "Cl₂ breaking its Cl–Cl bond, on bare InP(110)", "sort": "an etchant's dissociation", "process": "chemical etching, by neutral molecules or atoms in a vacuum, with no ions, light or solvent", "equation": "the surface + Cl₂(g) → Cl (on 1 In and 1 P) + Cl (on 1 In), with the surface's In49–P55 parted", "notation": "A star marks an atom that is bound to the rest of the solid, a dot a dangling bond, and (g) one molecule or atom in the gas.", "surface": "bare InP(110).", "molecules": ["Cl₂, chlorine"], "series": [{"series": "A molecule breaks one of its bonds on a bare surface (the surface: bare InP(110))", "what_changes": "the etchant", "here": "Cl₂"}, {"series": "A molecule breaks one of its bonds on a bare surface (the etchant: Cl₂)", "what_changes": "the surface and its site", "here": "bare InP(110)"}], "method": {"slab": "The slab was cut from the bulk crystal, with 5 atomic layers and a bare, relaxed back. The lowest 2 are held. For this record DFT relaxed all but the 24 held atoms of the slab's 60 (In₃₀P₃₀), in a periodic cell of 12.49 by 11.77 Å at 90° (1.47 nm²) that is 25 Å high.", "dft": "Plane-wave PAW DFT, with a cutoff of 510 eV (around which the plane waves fade out), a 2×2 mesh of k-points shifted from Γ by 0.5 and 0.5 of a step, Gaussian smearing of 0.01 eV and a dipole correction. Each gas is one molecule in a box, at the same cutoff. Structures were converged on r²SCAN+rVV10's own forces, to 0.03 eV/Å unless a doubt says otherwise, by our optimiser, in which a learned potential only chooses the next point. Each energy is then a single point with a search for lower electronic states, magnetic ones included. The values in HSE06-D3(BJ), rev-vdW-DF2 and RPBE are such single points on r²SCAN+rVV10's structures, and not those methods' own minima or saddles. RPBE has no dispersion term, so can put a state that dispersion binds, as it does a large adsorbed molecule, far too high.", "search": "Paths were searched with the potential PET-MAD (PET-MAD-S 1.6, learned from r²SCAN without spin), with D3(BJ) added. From 4 choices of reacting atoms it relaxed 112 poses with the bonds half made, tried to climb from 20 of them to saddles, and drove the bonds from 10 other starts, and found 10 paths, repeats included. The choices were of these sorts: with only Cl drawn to In; with Cl drawn to In and Cl to P; with Cl drawn to In and Cl to In. 3 of the lowest paths were then tried in DFT. The record gives one that runs downhill from the gas if there is one, and otherwise the lowest, preferring those without side reactions. Each saddle has a negative curvature in DFT, and was followed down on both sides. A lower path, or another reaction altogether, may exist. Any barrier between the gas and the path's start wasn't searched for in DFT. Beside those counts, a second search from 40 new starts, with another learned potential, offered DFT no further path. The lowest product was sought from poses of the whole gas, and then by 437 relaxations in another learned potential, with the fragments set down at random sites or as in like cases' products. DFT relaxed 2 of the forms that those searches gave. The times that are listed leave out those searches' runs on the potentials.", "zero_point_terms": "They are harmonic, from the vibrations of 10 atoms at and around the reacting bonds, with all the others held.", "warnings": "The optimiser's points go through the program's interface for dynamics, which can warn of a trajectory's energy whenever the search jumps to an unrelated structure. A real change of electronic state at a given structure shows against its single point, and is then listed as a doubt."}, "known_errors": ["This sort of step hasn't been checked against measurements. Where 17 saddles from the same search were set against experiments, mostly for small molecules on silicon and metals, r²SCAN+rVV10's energy from the gas was off by 0.38 eV on average (70% of their mean size), and too low in 16.", "In a random 44 steps with a whole barrier, a harder search from another seed moved that by a mean 0.04 eV (3%), and lowered no highest saddle by over 0.05 eV, but in two it found only a barrier 0.3 or 0.5 eV (5 or 48%) higher. Of eight with a partial or stray path, it lowered one by 1.05 eV (75% of those barriers' mean). Of 11 with no barrier, it gave a saddle in one. ", "Energies are electronic ones, extrapolated to no smearing, with no zero-point, thermal or entropy terms and no spin–orbit coupling. They hold for this slab and coverage, and the slab's size wasn't varied for this case.", "The usual search tries only some starts, at nearby pairs of sites, so for a dissociation it can miss a much easier route, such as an attack from another side or by a farther atom."], "reacting_bonds": {"mechanism_searched": "One Cl–Cl bond parts. The halves were drawn towards open atoms of the surface, but are free to end anywhere, or to part further.", "site_and_mechanism": "with Cl drawn to In and Cl to P", "bonds_to_break": ["Cl61–Cl62"], "pairs_that_the_search_drew_together": ["In49–Cl61", "P56–Cl62"]}, "outcome": "One saddle was found on the path. The lowest product found is Cl (on 1 In) + Cl (on 1 P).", "values": [{"quantity": "barrier", "definition": "The energy of the saddle less that of the path's start.", "eV": {"r²SCAN+rVV10": 0.06, "HSE06-D3(BJ)": 0.17, "rev-vdW-DF2": 0.04, "RPBE": 0.21}, "agreement": "The slab's 3 methods with dispersion span 0.13 eV.", "zero_point_term_to_add_eV": {"r²SCAN+rVV10": -0.01}}, {"quantity": "saddle's energy from the gas", "definition": "The energy of the saddle less that of the reactants apart. It's negative where the saddle lies below the gas's level.", "eV": {"r²SCAN+rVV10": -0.54, "HSE06-D3(BJ)": -0.28, "rev-vdW-DF2": -0.59, "RPBE": 0.05}, "agreement": "The slab's 3 methods with dispersion agree on the sign, and span 0.31 eV, or 57% of r²SCAN+rVV10's value. RPBE, without dispersion, has the opposite sign to r²SCAN+rVV10.", "zero_point_term_to_add_eV": {"r²SCAN+rVV10": 0.0}}, {"quantity": "reverse barrier", "definition": "The energy of the saddle less that of the path's end.", "eV": {"r²SCAN+rVV10": 1.8, "HSE06-D3(BJ)": 2.03, "rev-vdW-DF2": 1.51, "RPBE": 1.55}, "agreement": "The slab's 3 methods with dispersion span 0.52 eV, or 29% of r²SCAN+rVV10's value.", "zero_point_term_to_add_eV": {"r²SCAN+rVV10": -0.03}}, {"quantity": "adsorption energy", "definition": "The energy of the path's start less that of the reactants apart. It's negative where the gas binds, before it reacts. Only places near the reacting sites were searched.", "eV": {"r²SCAN+rVV10": -0.61, "HSE06-D3(BJ)": -0.45, "rev-vdW-DF2": -0.63, "RPBE": -0.16}, "agreement": "The slab's 3 methods with dispersion agree on the sign, and span 0.18 eV, or 30% of r²SCAN+rVV10's value. RPBE, without dispersion, has the same sign as r²SCAN+rVV10.", "zero_point_term_to_add_eV": {"r²SCAN+rVV10": 0.01}}, {"quantity": "reaction energy", "definition": "The energy of the path's end less that of the reactants apart. It's negative where the step releases energy. The product is the minimum in which this path ends, and may not be the lowest.", "eV": {"r²SCAN+rVV10": -2.35, "HSE06-D3(BJ)": -2.31, "rev-vdW-DF2": -2.11, "RPBE": -1.49}, "agreement": "The slab's 3 methods with dispersion agree on the sign, and span 0.24 eV, or 10% of r²SCAN+rVV10's value. RPBE, without dispersion, has the same sign as r²SCAN+rVV10.", "zero_point_term_to_add_eV": {"r²SCAN+rVV10": 0.03}}, {"quantity": "reaction energy to the lowest product found", "definition": "The energy of the same bond's splitting, to the lowest product of a separate search over sites and conformers, which a learned potential proposed and DFT relaxed. No path to that product was calculated. This case's series take this value. In it Cl61 is bonded to In49; Cl62 is bonded to P55.", "eV": {"r²SCAN+rVV10": -3.39, "HSE06-D3(BJ)": -3.42, "rev-vdW-DF2": -3.12, "RPBE": -2.61}, "agreement": "The slab's 3 methods with dispersion agree on the sign, and span 0.30 eV, or 9% of r²SCAN+rVV10's value. RPBE, without dispersion, has the same sign as r²SCAN+rVV10."}], "rate_constants": {"about": "log₁₀ of rates in s⁻¹ over one saddle at one site, by harmonic transition-state theory. Each takes its method's energies, and r²SCAN+rVV10's quantum vibrations of the atoms that the zero-point terms cover, with those under 50 cm⁻¹ raised to that. The spread is that of the methods with dispersion. It isn't the whole error, since tunnelling, other paths, anharmonic motion and the other atoms' entropy are left out. None is given where a barrier is too low for the theory, or from a molecule that the method binds by under 3kT. They haven't been checked against measurements, and aren't rates of growth or etching.", "tables": [{"of": "From the gas over the saddle. It's for a free site and an ideal gas at 1 Torr, and holds while adsorbed molecules mostly desorb again. None is given where they would mostly fill the site.", "rates": [{"celsius": 600, "log10_per_second": {"r²SCAN+rVV10": null, "HSE06-D3(BJ)": 4.4, "rev-vdW-DF2": null, "RPBE": 2.5}}]}, {"of": "From the path's start over the saddle. The molecule can desorb instead, so this doesn't rank gases by how readily they react.", "rates": [{"celsius": 25, "log10_per_second": {"r²SCAN+rVV10": 11.5, "HSE06-D3(BJ)": 9.7, "rev-vdW-DF2": null, "RPBE": 9.0}}, {"celsius": 250, "log10_per_second": {"r²SCAN+rVV10": 11.9, "HSE06-D3(BJ)": 10.9, "rev-vdW-DF2": null, "RPBE": 10.5}}, {"celsius": 600, "log10_per_second": {"r²SCAN+rVV10": 12.2, "HSE06-D3(BJ)": 11.6, "rev-vdW-DF2": 12.3, "RPBE": null}, "spread_in_decades": 0.7}]}, {"of": "Backwards from the path's end over the saddle.", "rates": [{"celsius": 25, "log10_per_second": {"r²SCAN+rVV10": -17.4, "HSE06-D3(BJ)": -21.2, "rev-vdW-DF2": -12.5, "RPBE": -13.1}, "spread_in_decades": 8.7}, {"celsius": 250, "log10_per_second": {"r²SCAN+rVV10": -4.3, "HSE06-D3(BJ)": -6.5, "rev-vdW-DF2": -1.6, "RPBE": -1.9}, "spread_in_decades": 4.9}, {"celsius": 600, "log10_per_second": {"r²SCAN+rVV10": 2.6, "HSE06-D3(BJ)": 1.3, "rev-vdW-DF2": 4.2, "RPBE": 4.1}, "spread_in_decades": 2.9}]}]}, "notes": ["In the potential, 6 of the 10 paths that were found reached the product with no saddle."], "states": {"about": "All of these are r²SCAN+rVV10's, unless a key names another method. An atom's number is its place in the cell, and a bonded neighbour is any atom within about 1.3 times the sum of the covalent radii, which at a saddle can be a mere contact. Energies count from the surface before the step, with any arriving gas far away. An imaginary wavenumber is from DFT's curvature along a direction that the optimiser's model gave, so its size is a lower limit. A slab's gap and edges are those of the whole thin slab at its k-points, surface states and underside included, so they aren't the material's own. Those points omit Γ, so they can overstate even the slab's gap, and serve only to compare states. Where a molecule has no bound empty level, its LUMO is a state of its box. The dipole is the whole cell's, and is positive where its positive end is on top.", "in_order": [{"state": "the surface before the step", "is": "a minimum", "bonded_neighbours_Å": {"In49": "P59 2.51, P55 2.51, P43 2.52", "P56": "In52 2.51, In50 2.51, In39 2.56"}, "bader_charges_e": {"In49": 0.87, "P56": -0.82}, "gap_eV": {"r²SCAN+rVV10": 1.87, "HSE06-D3(BJ)": 2.25}, "band_edges_from_the_vacuum_eV": {"r²SCAN+rVV10": {"highest_filled": -5.66, "lowest_empty": -3.79}, "HSE06-D3(BJ)": {"highest_filled": -5.86, "lowest_empty": -3.61}}, "dipole_e_Å": 0.0}, {"state": "the arriving gas", "is": "a molecule of Cl₂", "lengths_Å": {"Cl61–Cl62": 1.99}, "bonded_neighbours_Å": {"Cl61": "Cl62 1.99", "Cl62": "Cl61 1.99"}, "bader_charges_e": {"Cl61": 0.0, "Cl62": 0.0}, "homo_lumo_gap_eV": {"r²SCAN+rVV10": 3.47, "HSE06-D3(BJ)": 4.75}}, {"state": "the path's start", "is": "a minimum", "energy_eV": -0.61, "lengths_Å": {"Cl61–Cl62": 2.2, "In49–Cl61": 2.63, "P56–Cl62": 3.78}, "bonded_neighbours_Å": {"In49": "P59 2.50, P43 2.52, P55 2.60, Cl61 2.63", "P56": "In52 2.50, In50 2.50, In39 2.56", "Cl61": "Cl62 2.20, In49 2.63", "Cl62": "Cl61 2.20"}, "bader_charges_e": {"In49": 0.97, "P56": -0.77, "Cl61": -0.18, "Cl62": -0.2, "sum over the atoms from the gas": -0.39}, "gap_eV": {"r²SCAN+rVV10": 1.26, "HSE06-D3(BJ)": 1.72}, "dipole_e_Å": -0.33}, {"state": "the saddle", "is": "a saddle", "energy_eV": -0.54, "lengths_Å": {"Cl61–Cl62": 2.43, "In49–Cl61": 2.49, "P56–Cl62": 3.5}, "imaginary_wavenumber_per_cm": 59, "bonded_neighbours_Å": {"In49": "P59 2.48, P43 2.50, P55 2.75, Cl61 2.49", "P56": "In52 2.50, In50 2.50, In39 2.56", "Cl61": "Cl62 2.43, In49 2.49, P55 2.56", "Cl62": "Cl61 2.43"}, "bader_charges_e": {"In49": 1.01, "P56": -0.73, "Cl61": -0.28, "Cl62": -0.39, "sum over the atoms from the gas": -0.67}, "gap_eV": {"r²SCAN+rVV10": 1.2, "HSE06-D3(BJ)": 1.63}, "dipole_e_Å": -0.45, "other_bonds_since_the_reactants": "P55–Cl61 formed"}, {"state": "the path's end", "is": "a minimum", "energy_eV": -2.35, "lengths_Å": {"Cl61–Cl62": 3.34, "In49–Cl61": 2.63, "P56–Cl62": 4.29}, "bonded_neighbours_Å": {"In49": "Cl62 2.38, Cl61 2.63, P59 2.46, P43 2.51", "P56": "In52 2.51, In50 2.51, In39 2.55", "Cl61": "P55 2.16, In49 2.63", "Cl62": "In49 2.38"}, "bader_charges_e": {"In49": 1.16, "P56": -0.78, "Cl61": -0.55, "Cl62": -0.62, "sum over the atoms from the gas": -1.17}, "gap_eV": {"r²SCAN+rVV10": 1.81, "HSE06-D3(BJ)": 2.21}, "dipole_e_Å": -0.35, "other_bonds_since_the_reactants": "In49–Cl62 and P55–Cl61 formed, and In49–P55 parted"}]}, "structures": {"about": "Positions in Å of the reacting groups and the atoms that hold them, with the vacuum along +z. The minima and saddles are r²SCAN+rVV10's. The slab is periodic in its plane, so two bonded atoms may be printed a cell apart.", "the path's start": "In39 6.25 -2.96 12.57; P43 4.17 -1.47 12.46; In49 4.12 0.40 14.15; In50 4.18 -5.46 14.15; In52 8.33 -5.49 14.12; P55 6.28 1.71 14.78; P56 6.26 -4.23 14.79; P59 2.08 1.70 14.79; Cl61 5.47 -0.51 16.21; Cl62 4.73 -2.12 17.52", "the saddle": "In39 6.26 -2.95 12.60; P43 4.17 -1.46 12.43; In49 4.04 0.41 14.10; In50 4.18 -5.44 14.19; In52 8.32 -5.51 14.11; P55 6.33 1.73 14.84; P56 6.29 -4.24 14.81; P59 2.08 1.76 14.79; Cl61 5.48 -0.42 15.95; Cl62 4.10 -2.26 16.71", "the path's end": "In39 6.24 -2.97 12.63; P43 4.16 -1.49 12.48; In49 3.57 -0.19 14.55; In50 4.15 -5.49 14.15; In52 8.31 -5.52 14.12; P55 6.89 2.19 14.82; P56 6.25 -4.28 14.82; P59 2.11 1.79 14.78; Cl61 5.71 0.69 15.81; Cl62 3.34 -1.58 16.46"}, "run_times": ["search for the step's paths with the learned potential PET-MAD and D3(BJ) (62 atoms): 1,391 s on 16 vCPUs (Intel Xeon).", "starts for a second search with the learned potential PET-MAD and D3(BJ) (62 atoms): 123 s on 8 vCPUs (Intel Xeon).", "searches for saddles and their ends with a learned potential, and not DFT (62 atoms): 21 s on one shared H100.", "r²SCAN+rVV10 relaxation, with the learned potential PET-MAD choosing the steps, 5 runs (60 to 62 atoms): 31 to 122 s each on 16 vCPUs (AMD EPYC, AMD EPYC 9755, Intel Xeon).", "r²SCAN+rVV10 single point, with a search for lower electronic states, 8 runs (60 to 62 atoms): 67 to 275 s each on 16 vCPUs (AMD EPYC, AMD EPYC 9755, Intel Xeon).", "r²SCAN+rVV10 relaxation of a molecule in the DFT code, with the learned potential PET-MAD choosing the steps (2 atoms): 10 s on 8 vCPUs (AMD EPYC).", "r²SCAN+rVV10 single point of a molecule in the DFT code, with a search for lower electronic states (2 atoms): 13 s on 8 vCPUs (AMD EPYC).", "r²SCAN+rVV10 search for saddles and their ends in the DFT code, with the learned potential PET-MAD choosing the steps (62 atoms): 1,250 s on 16 vCPUs (AMD EPYC).", "rev-vdW-DF2 single point, with a search for lower electronic states, 2 runs (60 to 62 atoms): 45 to 107 s each on 16 vCPUs (AMD EPYC, AMD EPYC 9755).", "RPBE single point, with a search for lower electronic states, 2 runs (60 to 62 atoms): 36 to 73 s each on 16 vCPUs (AMD EPYC, AMD EPYC 9755).", "HSE06-D3(BJ) single point, with a search for lower electronic states (62 atoms): 24 s on one H100.", "ωB97M-V single point, with a search for lower electronic states (62 atoms): 52 s on one H100.", "rev-vdW-DF2 single point of a molecule in the DFT code, with a search for lower electronic states (2 atoms): 9 s on 8 vCPUs (AMD EPYC).", "RPBE single point of a molecule in the DFT code, with a search for lower electronic states (2 atoms): 5 s on 8 vCPUs (AMD EPYC).", "HSE06-D3(BJ) single point of a molecule in the DFT code, with a search for lower electronic states (2 atoms): 9 s on 8 vCPUs (AMD EPYC).", "HSE06-D3(BJ) single point, with a search for lower electronic states (60 atoms): 14 s on one H200.", "rev-vdW-DF2 single points on 3 structures in the DFT code, with a search for lower electronic states (62 atoms): 212 s on 16 vCPUs (AMD EPYC).", "RPBE single points on 3 structures in the DFT code, with a search for lower electronic states (62 atoms): 256 s on 16 vCPUs (AMD EPYC).", "HSE06-D3(BJ) single points on 3 structures in the DFT code, with a search for lower electronic states (62 atoms): 51 s on one H100.", "r²SCAN+rVV10 force constants by finite differences in the DFT code, 4 runs (60 to 62 atoms): 403 to 1,167 s each on 16 vCPUs (AMD EPYC, AMD EPYC 9755, Intel Xeon).", "r²SCAN+rVV10 force constants by finite differences in the DFT code (2 atoms): 23 s on 8 vCPUs (AMD EPYC)."]}